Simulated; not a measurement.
{"step": "Rh(Me-amd)(CO)* → Rh(CO)* + Me-amd*", "abbreviations": {"Me-amd": "N,N'-dimethylacetamidinate, C4H9N2"}, "face": "RhAl(110)", "about": "Part of a network of reactions for the thermal atomic layer deposition of RhAl on itself. The slab was cut from the crystal at rev-vdW-DF2's lattice (a = 2.990 Å), and is 6.4 Å thick, with its lowest 50% of atoms held and Al and Rh outermost. In rev-vdW-DF2 it had the lowest surface energy of 8 endings of 5 low-index faces that aren't polar, each in its smallest cell, at chemical potentials midway between those of the film's equilibria with its two neighbouring solids. In rev-vdW-DF2's tests of this slab with Cl, CO and an adatom, a finer k-mesh than the energies' moved an energy of adsorption by up to 0.04 eV (2.3%), a wider cell (where the site was the same) by 0.009 eV (0.5%), and more held layers by 0.06 eV (3.7%), where the percentages are of those energies' mean size.", "method": "Plane-wave PAW DFT in our DFT code. rev-vdW-DF2 made the structures and vibrations, from starts that learned potentials proposed, and r²SCAN+rVV10, optB88-vdW and RPBE are single points on those structures. optB88-vdW is close kin to rev-vdW-DF2, so their agreement shows little, and RPBE has no dispersion, so it binds large fragments too weakly. A star marks what is adsorbed. Each fragment is alone in its cell on a clean face, where a film that grows is crowded and rough. Energies are electronic, with no zero-point energy unless they say so. The slab is Al32Rh32, with its lowest 32 atoms held, in a cell of 1.01 nm² by 25 Å, with a dipole correction. Its k-mesh is 2×2 shifted for structures and 3×3 for energies, which are extrapolated from a Gaussian smearing of 0.2 eV. Each energy had a search for lower electronic states. rev-vdW-DF2's also tested for a magnet, and the other methods have spin only where it found one. Wavenumbers are with the slab held still, so by the reduced mass the stretch of a bond to one of its atoms is too low, by up to about half where that atom is much the lighter. Reactants and products are each at their lowest found, and apart, from runs that aren't among those timed here. Atoms count as bonded within 1.22 times the sum of their covalent radii plus 0.1 Å, and hollows of different stacking aren't told apart.", "search": "The learned potential PET-MAD began 32 scans, and refined the lowest, which it also tried at 24 other places. Another learned potential climbed from 32 copies of the lowest tops. DFT tried 3 of the lowest paths, and a lower one may exist. Moves between sites and conformers are taken to be faster than the step. One calculator jumped between all these structures, which is the likely cause of any warning on its trajectory's energy.", "known_errors": ["Against 15 barriers of small molecules on Ru, Rh, Ir and NiAl, derived from measurements (three are those of functionals that match molecular beams, one of them RPBE), the mean absolute error was 0.41 eV (46% of the mean size) in rev-vdW-DF2, 0.50 (55%) in r²SCAN+rVV10, 0.35 (39%) in optB88-vdW and 0.16 (18%) in RPBE. On average rev-vdW-DF2 put the 7 from the gas 0.56 eV (77%) too low, the 5 splittings on the surface 0.29 eV (31%) too low and the 3 recombinations 0.28 eV (22%) too high. In rev-vdW-DF2, 29 differences between them of over 0.2 eV (0.87 on average) were 58% off, and 86% had the right sign. So rev-vdW-DF2 missed our pass mark (0.2 eV and 25%, with differences under 50% off and 85% right in sign). RPBE met it. Trends between faces are barely tested. No measured case had a halogen, a precursor or a large ligand, or was on Mo or a silicide.", "In all 26 whole reactions that were checked against tabulated enthalpies (of metal halides, carbonyls and RuO₄), all four methods put the way from the gaseous precursor to the film too far uphill, by a mean 1.6 to 1.9 eV a molecule (47% to 57% of the mean size). Their spread doesn't show this error, and how it's shared among the steps is unknown.", "A random 162 steps were searched again on PET-MAD alone, about three times as hard and from another seed. In rev-vdW-DF2 its top was over 0.1 eV lower (about 14% of a typical barrier) in 24, and that much higher in 11. Only 10 of the lower ones were converged saddles that lead to the products, and those were at most 0.5 eV lower.", "As a test of the program alone, VASP made r²SCAN+rVV10 single points on the same structures for 1099 steps of smaller fragments without spin. Its barriers differed from our DFT code's by a mean 0.004 eV (0.6% of their mean size), and by at most 0.03."], "outcome": "The top is a saddle that was converged on DFT's forces, with a negative curvature along its mode. DFT relaxations from its two sides gave the structures before and after it. Those could stop at 0.05 eV/Å, so either may be a shelf and no true minimum.", "top_above_the_reactants_eV": {"rev-vdW-DF2": 0.32, "r²SCAN+rVV10": 0.3, "optB88-vdW": 0.23, "RPBE": 0.21, "range": "0.11 eV, 42% of their mean size (0.09 eV without RPBE)"}, "reaction_energy_eV": {"rev-vdW-DF2": 0.37, "r²SCAN+rVV10": 0.39, "optB88-vdW": 0.28, "RPBE": 0.03, "range": "0.36 eV, 135% of their mean size (0.11 eV without RPBE)", "signs": "too near zero to tell"}, "rates": {"about": "By transition-state theory, at kT/h over the highest in free energy of the top and the two sides, with no tunnelling, diffusion or count of equivalent paths. Where two fragments meet, a constant is per site, and is to be multiplied by both coverages. The adsorbate's atoms vibrate harmonically on a rigid slab, with imaginary modes and those under 50 cm⁻¹ raised to that, which understates the entropy of what is loosely bound.", "°C": [200, 300, 400], "forward": {"rev-vdW-DF2_zero_point_change_to_the_top_eV": -0.04, "rev-vdW-DF2_prefactor_over_the_top_at_300_°C_per_s": "1.8e+13", "log10_rate_constant_per_s": {"rev-vdW-DF2": [10.3, 10.8, 11.2], "r²SCAN+rVV10": [10.1, 10.9, 11.4], "optB88-vdW": [11.2, 11.6, 11.9], "RPBE": [11.4, 11.8, 12.0], "range": [1.3, 1.0, 0.8], "range_without_RPBE": [1.1, 0.8, 0.7]}}, "backward": {"rev-vdW-DF2_zero_point_change_to_the_top_eV": -0.02, "rev-vdW-DF2_prefactor_over_the_top_at_300_°C_per_s": "1.4e+12", "log10_rate_constant_per_s": {"rev-vdW-DF2": [12.9, 12.8, 12.7], "r²SCAN+rVV10": [13.0, 13.1, 13.0], "optB88-vdW": [12.9, 12.8, 12.7], "RPBE": [10.5, 10.8, 11.0], "range": [2.5, 2.3, 2.0], "range_without_RPBE": [0.1, 0.3, 0.3]}}}, "in_rev-vdW-DF2": {"apart": {"Rh(Me-amd)(CO)*": "Rh to 2 Al and 2 Rh; N to 1 Rh (×2); C to 1 Rh", "Rh(CO)*": "Rh to 2 Al and 2 Rh", "Me-amd*": "N to 1 Al; N to 1 Rh"}, "along_the_path": {"before": {"eV_against_the_top_on_the_structures_mesh": -0.24, "parting_Rh1–N6_Å": 2.19, "bonded": "Rh to 2 Al and 2 Rh; N to 1 Rh; N to 1 Al"}, "top": {"eV_against_the_top_on_the_structures_mesh": 0.0, "parting_Rh1–N6_Å": 2.98, "bonded": "Rh to 2 Al and 2 Rh; N to 1 Rh; N to 1 Al"}, "after": {"eV_against_the_top_on_the_structures_mesh": -0.05, "parting_Rh1–N6_Å": 3.35, "bonded": "Rh to 2 Al and 2 Rh; N to 1 Al and 1 Rh; N to 1 Al"}}, "at_the_top": {"bonds_to_the_slab_Å": {"Rh1–Al(s)": [2.4, 2.4], "Rh1–Rh(s)": [2.76, 2.83], "N6–Rh(s)": [2.21], "N12–Al(s)": [1.94]}, "own_bonds_Å": {"C2–N6": 1.47, "N6–C7": 1.35, "C7–C8": 1.51, "C7–N12": 1.33, "N12–C13": 1.46, "Rh1–C17": 1.85, "C17–O18": 1.16}, "bader_charge_e": -1.59, "bader_charges_e": {"Rh1": -0.65, "C2": 0.3, "N6": -1.14, "C7": 1.02, "C8": 0.01, "N12": -1.36, "C13": 0.32, "C17": 0.89, "O18": -1.14}, "work_function_eV": {"clean": 5.05, "with_it": 4.0}, "d_band_centre_of_the_bonded_atoms_when_clean_eV": -1.61, "largest_move_of_a_slab_atom_Å": 0.16, "wavenumbers_cm-1": "61i 43 58 65 79 102 107 117 130 158 163 200 227 230 240 275 358 363 401 434 489 524 556 609 809 951 1003 1022 1061 1080 1089 1117 1146 1345 1358 1373 1391 1399 1406 1414 1422 1437 1456 1502 1931 2801 2834 2844 2932 2944 2963 2980 3025 3066", "structure_Å": "Rh1 0.00 0.00 1.72; C2 2.90 -0.01 2.69; H3 3.16 0.79 1.97; H4 3.73 -0.07 3.41; H5 1.99 0.33 3.22; N6 2.69 -1.27 1.96; C7 2.77 -2.40 2.68; C8 3.02 -2.34 4.16; H9 4.09 -2.21 4.37; H10 2.70 -3.27 4.65; H11 2.48 -1.51 4.63; N12 2.68 -3.58 2.06; C13 2.87 -4.82 2.81; H14 2.92 -5.66 2.08; H15 2.03 -5.03 3.49; H16 3.82 -4.83 3.37; C17 -1.27 0.91 2.70; O18 -2.04 1.51 3.34; Al(s) 0.92 1.30 -0.08; Al(s) -0.90 -1.34 -0.05; Rh(s) 1.77 -1.17 -0.05; Rh(s) -1.73 1.21 -0.16; Al(s) 2.60 -3.67 0.12"}}, "notes": ["In rev-vdW-DF2, r²SCAN+rVV10, optB88-vdW the top lies below the reactants or the products, so the barrier is only the rise to the higher of those."], "run_times": ["a search for a fragment's poses with the learned potential PET-MAD (82 atoms): 458 s on 16 vCPUs (AMD EPYC).", "a search for a step's saddles with the learned potential PET-MAD (82 atoms): 404 s on 16 vCPUs (AMD EPYC).", "rev-vdW-DF2 search for a saddle and its ends in our DFT code, with the learned potential PET-MAD choosing the steps, 2 runs (82 atoms): 389 to 429 s each on 16 vCPUs (AMD EPYC).", "rev-vdW-DF2 relaxation of a slab in our DFT code (64 atoms): 21 s on 16 vCPUs (AMD EPYC).", "rev-vdW-DF2 single point on a slab in our DFT code, with a search for lower electronic states, 3 runs (64 to 82 atoms): 12 to 205 s each on 16 vCPUs (AMD EPYC).", "r²SCAN+rVV10 single point on a slab in our DFT code, with a search for lower electronic states, 2 runs (64 to 82 atoms): 72 to 138 s each on 16 vCPUs (AMD EPYC).", "optB88-vdW single point on a slab in our DFT code, with a search for lower electronic states, 2 runs (64 to 82 atoms): 21 to 357 s each on 16 vCPUs (AMD EPYC, Intel Xeon).", "RPBE single point on a slab in our DFT code, with a search for lower electronic states, 2 runs (64 to 82 atoms): 18 to 34 s each on 16 vCPUs (AMD EPYC).", "searches for saddles and their ends with a learned potential, and not DFT (82 atoms): 27 s on one shared H100.", "rev-vdW-DF2 force constants of an adsorbate by finite differences in our DFT code, 3 runs (82 atoms): 934 to 1,628 s each on 16 vCPUs (Intel Xeon)."]}